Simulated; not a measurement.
{"formula": "RbFeH4", "space_group": "C2/m", "property": "refractive index and optical absorption", "method": {"name": "r²SCAN by independent particles, moved to HSE06's gap, without excitons, local fields, phonons or spin–orbit coupling", "program": "dft", "known_error": "We have no test on magnets, and in our tests on 54 other crystals with direct gaps over 1.2 eV, it missed the refractive index measured below the gap by 3% on average."}, "notes": ["HSE06 can open a false gap in a magnetic chalcogenide, pnictide or intermetallic compound of V, Cr, Fe, Co or Ni that is really a metal, or make a real gap far too wide: in one of our tests three times the measured one.", "The onsets share the error of HSE06's gap. In our tests on 44 magnetic insulators of 3d metals, HSE06 missed the measured gap, mostly an edge of absorption, by 0.7 eV on average, and was usually too wide.", "The remaining notes are on the crystal's structure and ground state.", "r²SCAN can choose the wrong magnetic order, or give one to a crystal that really has none.", "r²SCAN puts the magnetic metals Cr, Fe and Co too low in energy beside many of their compounds, so this crystal's energy above the hull may be too high."], "caution": "Some of these results are doubtful; see the notes after them.", "values": {"refractive_index_at_long_wavelengths": 2.48, "electronic_permittivity": 6.85, "refractive_index_at_589_nm": 1.75, "refractive_index_at_589_nm_by_polarisation": {"along c": 1.21, "at 21° from a": 1.99, "at 18° from b": 2.03}, "birefringence_at_long_wavelengths": 1.755, "birefringence_at_589_nm": 0.82, "abbe_number": null, "onset_of_direct_absorption_at_1_per_μm_eV": 0.94, "onset_above_band_gap_eV": 0.02, "onset_of_direct_absorption_at_10_per_μm_eV": 1.18, "direct_absorption_at_589_nm_per_μm": 16, "efficiency_of_an_ideal_solar_cell_0.5_μm_thick_by_direct_absorption_percent": 27.1}, "structure": {"cell": {"a": 11.172, "b": 6.056, "c": 4.543, "beta": 102.14}, "sites": [["Rb", "4i", 0.1783, 0, 0.1789], ["Fe", "4i", 0.4746, 0, 0.7275], ["H", "4g", 0, 0.3161, 0], ["H", "4i", 0.3419, 0, 0.7691], ["H", "8j", 0.0765, 0.3417, 0.5699]], "relaxed_in": "r²SCAN", "starting_structure": "a calculated one from the Alexandria database"}, "ground_state": {"method": "r²SCAN", "program": "dft", "energy_above_hull_meV_per_atom": 72, "magnetic_order": "antiferromagnetic"}, "notes_on_the_results": {"notes": ["Every transition is moved up by 0.50 eV, which makes the least direct gap 0.93 eV, as in HSE06. That is also its band gap, to within 0.02 eV.", "The transition across r²SCAN's least direct gap is forbidden or nearly so: its Kane energy 2|p|²/m is under 0.01 eV. No transition at that point up to 3.0 eV higher has a mean Kane energy of 1 eV.", "Some polarisation reaches 1 per μm at 0.93 eV, and each has done so by 1.72 eV. But they don't all reach it at once until 1.90 eV.", "Up to 8 eV, the mean ε₂, smoothed by 0.1 eV, has 8 peaks, of which the lowest in energy and the most prominent are 11 at 1.3 eV, 7.0 at 1.7 eV, 4.3 at 6.9 eV and 3.9 at 7.7 eV.", "Light of 589 nm lies above the direct gap, so the index there is the real part of a complex one, which we haven't tested and which can change fast with the wavelength. The mean index doesn't rise from 656 nm to 486, where it is 1.78 and 1.53, so it has no Abbe number.", "The mean indices, the absorption, its onsets and the efficiency are from n and k averaged over the three principal polarisations, whose permittivities are the eigenvalues of the complex tensor. The electronic permittivity is the mean of those eigenvalues in the static limit, and so needn't be the mean index squared. At 589 nm the three polarisations have indices of 1.22, 1.99 and 2.03, and coefficients 4πk/λ of 45, 0.94 and 0.86 per μm. The onsets that are given for single polarisations are for linear ones, which needn't be these. Where the polarisations differ much, a real film or powder can be far from their mean, depending on its grains' size and orientation. Strong transitions at lower photon energies push at least one polarisation's ε₁ near or below zero there. Local fields and those transitions' lifetimes would move and weaken that resonance, so the values at this wavelength are only rough.", "Sunlight (AM1.5G) offers 52.1 mA/cm² above the band gap of 0.92 eV, of which a film 500 nm thick on a mirror, with no reflection at its front, absorbs 46.8. With only the radiative loss of a perfect absorber with that gap, a film's efficiency would be 27.1%. That is as uncertain as the absorption near the edge.", "The shift exceeds the gap that it corrects, so the strength of the absorption near the edge is uncertain. Where that absorption is strong, the index is uncertain too, even at long wavelengths. In a magnet one shift for all transitions is crude, and those within an ion's own shell, which colour many such crystals, are missing.", "The remaining notes are on the crystal's structure and ground state.", "Another structure of this formula, one from Alexandria in space group P-1, lies 23 meV per atom below the crystal.", "Without a U, the gap in r²SCAN of a compound with moments on an open d shell can be several times too narrow."]}, "run_times": {"this_property": ["HSE06 single point with band energies (24 atoms, 30 k-points, bands at 8 k-points, spin-polarised): 1.9 min on 16 vCPUs (Intel Xeon).", "PBEsol+U single point, 2 runs (24 atoms, 12 k-points, spin-polarised): 6 s each on 4 vCPUs (Intel Xeon).", "PBEsol+U search for the lowest filling of the orbitals (24 atoms, 12 k-points, spin-polarised, light settings): 93 s on 4 vCPUs (Intel Xeon).", "HSE06 single point (24 atoms, 30 k-points, spin-polarised): 41 s on 16 vCPUs (Intel Xeon).", "r²SCAN single point with independent-particle optics (24 atoms, 288 k-points, 144-point k-mesh for the optics, 145 bands, k·p interpolation between the k-points, spin-polarised): 2.6 min on 16 vCPUs (Intel Xeon).", "r²SCAN single point with independent-particle optics (24 atoms, 288 k-points, 1 k-point for the optics, 48 empty bands, spin-polarised): 1.8 min on 16 vCPUs (Intel Xeon).", "Together these used 2.0 vCPU-hours."]}}